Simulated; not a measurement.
{"material": "amorphous Tm₀.₆B₀.₄O₁.₅ on Si", "family": "amorphous insulators on silicon, germanium and other cubic channels", "design": {"channel": "Si", "host": "Tm", "guest": "B", "share": 0.4, "nitrogen": 0}, "what": "band alignment of amorphous Tm₀.₆B₀.₄O₁.₅ and Si(001), as the mean of 10 stacks", "method": "A stack is periodic, with two abrupt interfaces on Si(001), and has no native oxide, interlayer, hydrogen or fixed charge. The insulator has just enough extra anions to take the electrons of the faces' cut bonds. The insulator was melted and quenched between the faces by the learned potential PET-MAD, with every mass set to 25 u, under restraints that keep the channel whole, its back bonds free of anions, the anions apart and the film unpolarised. Then r²SCAN relaxed it for up to about eight steps at one k-point, with the channel's inner planes held, and lined up the two sides by the potentials at their atoms. The insulator's edges are medians over 6 cells of the glass alone, which PET-MAD quenched and r²SCAN relaxed. They are from PBE0 with 1/ε∞ of exact exchange, in one snapshot of PET-MAD's zero-point and 300 K vibrations. The channel's edges are HSE06's at r²SCAN's lattice, with the valence edge raised as spin–orbit coupling raises r²SCAN's. The code is our DFT code, but for the channel's lattice and spin–orbit shift and the glass's ε∞, which are VASP's. The optical permittivity is from r²SCAN in VASP.", "check_against_measurements": {"summary": "This method failed its check, against internal photoemission from one group on 12 channels and photoemission from seven groups on silicon. Between channels, a change in the insulator's conduction edge over the channel's valence edge was 0.68 eV off (root mean square), where 0.5 was allowed and predicting no change gives 0.70. A change of insulator was 0.69 eV off for electrons, against 0.64, and 0.87 for holes, against 0.92. Without silica, both were about twice as far off as predicting no change. Against internal photoemission, the conduction edges of insulators other than silica lay 0.5 eV too low on silicon, on average, and 0.5 eV too high on germanium. Barriers for holes were 0.7 eV too high on average, and Al₂O₃'s and HfO₂'s on silicon 0.9 to 2.3 eV too high. Nine of the alloy channels weren't compared, SiGe among them. The channel's gap, which the barrier for electrons subtracts, is unchecked, as are the density, the permittivity and the bonds.", "properties": {}}, "known_limit": "Where our DFT code holds a lanthanide's 4f shell in the core, it uses pslibrary's PAW files with an added f projector. That projector was set by agreement with VASP, so a repeat in VASP isn't wholly independent.", "caveats": ["The potential feels no long-range field, and it sets where the ions near the interface end up, and so the interface's dipole. Melting eight pairs again in r²SCAN moved their mean barriers by up to 0.7 eV, and the standard errors leave that out.", "A stack has a gap if r²SCAN gives it over 0.3 eV at its one k-point. The others are averaged in, and the mean is unsound if they are the majority.", "The learned potential treated Tm as Lu. DFT has Tm with its 4f shell in the core, so the edges leave out any 4f levels.", "By our own rule, a cell is partly crystallised if its cations' strongest Bragg peak is over half a perfect crystal's. Glassy ones have 0.15 to 0.4 of it, and some lie between.", "The hybrid's gaps of these glasses can miss those of real films by about 2 eV either way. Silica's is 9.9 eV against a measured 8.9 (Afanas'ev and Stesmans, 2000)."], "percent_of_stacks_with_a_gap": 100.0, "channel_gap_ev": 1.117, "values": {"electron_barrier_ev": 2.362, "hole_barrier_ev": 3.362, "insulator_gap_ev": 6.841, "density_g_cm3": 6.753, "optical_permittivity": 3.175}, "standard_errors_of_sampling": {"electron_barrier_ev": 0.103, "hole_barrier_ev": 0.089, "insulator_gap_ev": 0.053, "density_g_cm3": 0.05, "optical_permittivity": 0.017}, "standard_deviation_between_stacks_ev": 0.268, "with_the_glass_edges_from": {"r2scan": {"electron_barrier_ev": 1.6, "hole_barrier_ev": 2.055}, "hse06": {"electron_barrier_ev": 1.962, "hole_barrier_ev": 2.778}, "dielectric_dependent_pbe0_at_rest": {"electron_barrier_ev": 2.512, "hole_barrier_ev": 3.594}}, "partly_crystallised_but_counted_with_the_rest": {"stacks": "0 of 10", "cells_of_the_glass": "0 of 6"}, "definitions": "The barrier for holes is the channel's valence edge less the insulator's, and that for electrons is the insulator's conduction edge less the channel's. By our own rule, the glass's valence edge passes over one filled level for every 20 anions, which in oxides usually puts it 0.2 to 0.7 eV under the highest, and with nitrogen can put it further. Its conduction edge passes over up to as many empty levels that are spread over fewer than ten atoms.", "run_times": ["r²SCAN and HSE06 on the channel's crystal in our DFT code (8 atoms): 26 s on 16 vCPUs (Intel Xeon).", "melt, quench and vibrations of the glass with PET-MAD, 6 runs (110 atoms): 1,004 to 1,323 s each on 4 vCPUs (Intel Xeon).", "r²SCAN relaxation of the glass in our DFT code, 6 runs (110 atoms): 260 to 825 s each on 16 vCPUs (AMD EPYC, Intel Xeon).", "levels of the glass in our DFT code, once with HSE06 and twice with dielectric-dependent PBE0, 6 runs (110 atoms): 285 to 583 s each on 16 vCPUs (AMD EPYC, Intel Xeon).", "melt and quench of the insulator on the channel with PET-MAD, 10 runs (224 atoms): 722 to 1,445 s each on 16 vCPUs (AMD EPYC, Intel Xeon).", "r²SCAN relaxation of the stack in our DFT code, 10 runs (224 atoms): 146 to 671 s each on 16 vCPUs (Intel Xeon)."]}